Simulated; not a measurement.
{"formula": "GaAl2N3", "space_group": "Cc", "property": "point defect", "of": {"defect": "N vacancy", "site": ["N", "4a", 0.3692, 0.4123, 0.118]}, "method": {"name": "r²SCAN supercell at one k-point, searched from several starting structures in PBEsol, corrected for its size, and set against HSE06's band edges", "program": "VASP 6.6.1, with our DFT code for the band edges and the permittivity, and pydefect 0.10.1 for the correction", "known_error": "Seven anion vacancies' levels were 0.6 eV from measured ones on average; formation energies were 0.5 eV off for Schottky and Frenkel pairs, nearly all in halides, and a like calculation of neutral oxygen vacancies was 0.8 eV off."}, "notes": ["The remaining notes are on the crystal's structure and ground state.", "The gap in r²SCAN is typically 20 to 30% too narrow, by our tests."], "caution": "Some of these results are doubtful; see the notes after them.", "values": {"host_band_gap_eV": 4.57, "stable_charges": [3, 2, 1, 0, -1], "transition_levels": [{"charges": "+3/+2", "above_valence_band_eV": 0.53, "below_conduction_band_eV": 4.03}, {"charges": "+2/+1", "above_valence_band_eV": 0.78, "below_conduction_band_eV": 3.78}, {"charges": "+1/0", "above_valence_band_eV": 3.6, "below_conduction_band_eV": 0.97}, {"charges": "0/-1", "above_valence_band_eV": 4.07, "below_conduction_band_eV": 0.49}], "formation_energy_with_fermi_level_at_valence_band_top_eV": {"+3": -1.17, "+2": -0.63, "+1": 0.15, "0": 3.74, "-1": 7.82, "-2": 12.76}, "formation_energy_with_fermi_level_in_mid_gap_eV": 2.43, "growth_for_these_energies": {"favours_the_defect": "most", "chemical_potentials_from_elements_at_0_K_eV": {"N": -1.31}, "in_equilibrium_with": ["the phases into which the crystal would decompose, in its place", "elemental Ga", "solid GaN from the Materials Project"]}, "opposite_growth": {"chemical_potentials_from_elements_at_0_K_eV": {"N": -1.03}, "in_equilibrium_with": ["the phases into which the crystal would decompose, in its place", "N₂ gas at 1000 K and 1 bar"], "adds_to_formation_energy_eV": 0.28}, "unpaired_electrons": {"+3": 0, "+2": 1, "+1": 0, "0": 1, "-1": 0}, "capture_of_a_carrier": {"charge_before": 0, "captures": "hole", "zero_phonon_line_eV": 3.6, "relaxation_energy_eV": 0.72, "mean_phonon_energy_meV": 62, "huang_rhys_factor": 11.6, "classical_barrier_to_nonradiative_capture_eV": 2.87, "emission_peak_if_radiative_eV": 2.88, "emission_width_at_300_K_eV": 0.54}}, "structure": {"cell": {"a": 5.403, "b": 9.359, "c": 5.404, "beta": 109.48}, "sites": [["Ga", "4a", 0, 0.0844, 0], ["Al", "4a", 0, 0.2512, 0.4998], ["Al", "4a", 0.4993, 0.0831, 0.4998], ["N", "4a", 0.3692, 0.4123, 0.118], ["N", "4a", 0.3716, 0.245, 0.6281], ["N", "4a", 0.3837, 0.083, 0.1286]], "relaxed_in": "r²SCAN", "starting_structure": "a calculated one from the Alexandria database"}, "ground_state": {"method": "r²SCAN", "program": "our DFT code", "energy_above_hull_meV_per_atom": 18, "magnetic_order": "none"}, "notes_on_the_results": {"notes": ["Charges from +3 to −3 were calculated, in a supercell of 96 atoms whose images lie 10.8 Å apart. There, at one mean-value k-point, away from Γ, VASP relaxed 21 defect structures with PBEsol, and then, with r²SCAN, the best at each charge that the defect held. A relaxation stops, often at its first step in the second functional, once it is predicted to gain under 4 meV more in the first or 8 meV in the second, and that gain is counted. One that runs out of steps may have up to 50 meV left. The size correction (after Kumagai and Oba) uses a static permittivity of 8.5 to 8.6 by axis. Of three sites it is on the one that is lowest at a charge of +3, by 0.37 and 0.42 eV in PBEsol. Its other charges were started only there, and on another site its levels may differ.", "Aligned by the mean electrostatic potential, HSE06's valence-band top lies 0.64 eV below r²SCAN's, and its conduction-band bottom 0.06 eV above r²SCAN's, whose gap is 3.87 eV with the supercell's settings. Unless it is said below, a deep level stays put while those edges move, so its depth changes by that edge's shift.", "At a charge of +3, its 2 nearest Al (at first 1.88 Å away) move about 0.4 Å outwards, and its 2 nearest Ga (at first 1.95 Å away) move about 0.4 Å outwards. At a charge of +2, with one unpaired electron and 37% of the atoms' spin on two Ga and two N, its 2 nearest Al (at first 1.88 Å away) move about 0.25 Å outwards, and its 2 nearest Ga (at first 1.95 Å away) move about 0.2 Å outwards. At a charge of +1, its 2 nearest Al (at first 1.88 Å away) move about 0.1 Å outwards, and its 2 nearest Ga (at first 1.95 Å away) move by under 0.05 Å on average. At a charge of 0, with one unpaired electron and 58% of the atoms' spin on two Ga and one N, its 2 nearest Al (at first 1.88 Å away) move by under 0.05 Å on average, and its 2 nearest Ga (at first 1.95 Å away) move about 0.05 Å inwards. At a charge of −1, its 2 nearest Al (at first 1.88 Å away) move about 0.1 Å inwards, and its 2 nearest Ga (at first 1.95 Å away) move about 0.1 Å inwards.", "These energies put the crystal 18 meV per atom above its competing phases of other formulas, which is within the functional's error, so it is taken as level with them, which narrows the chemical potentials' range or fixes them.", "At a charge of 0 the defect can capture a hole from the valence-band top, which frees 3.60 eV. The atoms then move, by 2.2 amu^½ Å in mass-weighted distance, and give 0.72 eV to phonons, so the emission peaks at 2.88 eV. Of that relaxation, 0.19 eV is the correction for the cell's size, mostly for the ions' polarisation beyond it. The motion and its forces are only those within the cell. By the forces that set off that motion, the phonons' mean energy is 62 meV, and so the Huang–Rhys factor is 12. That makes the band 0.50 eV wide at half its height in the cold, and 0.54 eV at 300 K. The two states' parabolas cross 2.9 eV up, which is the classical barrier to capture without light. Any error in HSE06's gap passes into these energies. Stiff modes rule the phonons' mean energy, so the Huang–Rhys factor is a lower bound. In our tests in GaN, this method's emission peaks were 0.15 to 0.9 eV too low.", "With the Fermi level at the valence-band top, the formation energy is 18.29 eV at a charge of −3. By these runs that charge is never stable, and in a larger cell the defect may not keep it.", "N₂ is taken as no richer than at 1000 K and 1 bar, and all else is at 0 K. With the Fermi level less than 0.39 eV above the valence-band top its energy is below zero, so it would form until it had pushed the Fermi level back.", "The size correction reaches 1.8 eV, so the energy at a charge of +3 is less sure. The level (+3/+2) lies inside r²SCAN's own valence band, and would leave the gap if it moved with that edge to HSE06's. HSE06 often makes so wide a gap too narrow, by a few tenths of an eV or, in the widest, by over 2 eV, so levels may lie further from one edge or both than is given, and one just inside the true gap may be missed. The edges' error also passes into the formation energies of charged states, and of those with a shallow or localised carrier.", "The remaining notes are on the crystal's structure and ground state.", "Another structure of this formula, one from the Materials Project in space group Cm, lies 12 meV per atom below the crystal."]}, "run_times": {"this_property": ["Our DFT code, r²SCAN single point (12 atoms, 80 k-points): 8 s on 4 vCPUs (AMD EPYC).", "Our DFT code, HSE06 single point with band energies (12 atoms, 36 k-points, bands at 1 k-point): 21 s on 16 vCPUs (AMD EPYC).", "Our DFT code, r²SCAN single point with band energies (12 atoms, 135 k-points, bands at 4 k-points): 12 s on 4 vCPUs (AMD EPYC).", "Our DFT code, r²SCAN DFPT Γ-point phonons, permittivity and Born charges with their ground state (12 atoms, 80 k-points, further k-points of its own for the field's response): 26 s on 16 vCPUs (AMD EPYC).", "pydefect, finite-size charge corrections, 26 runs: 2 to 3 s each on 4 vCPUs (AMD EPYC), summing to 67 s.", "Its runs, timed or not, include those on the perfect crystal, and any on an element, but not those behind its hull of competing phases."]}}